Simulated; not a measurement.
{"formula": "SrPdPtSi2", "space_group": "I-4m2", "property": "electric field gradients and quadrupole couplings", "method": {"name": "r²SCAN", "program": "dft", "known_error": "In our tests on 74 crystals, 83 quadrupole couplings of various elements lay typically 10% from the measured ones, and within 25% four times in five, though small ones can be far off."}, "notes": ["Spin–orbit coupling is left out, which can move the gradients at and beside Pt. In our tests it moved some heavy elements' by next to nothing, and Bi's in Bi₂Se₃ by over half."], "caution": "Some of these results are doubtful; see the notes after them.", "values": {"sites": null}, "structure": {"cell": {"a": 4.296, "c": 10.033}, "sites": [["Sr", "2a", 0, 0, 0], ["Pd", "2c", 0, 0.5, 0.25], ["Pt", "2d", 0, 0.5, 0.75], ["Si", "4e", 0, 0, 0.3713]], "relaxed_in": "r²SCAN", "starting_structure": "a calculated one from the Alexandria database"}, "ground_state": {"method": "r²SCAN", "program": "dft", "energy_above_hull_meV_per_atom": 29, "magnetic_order": "none"}, "notes_on_the_results": {"notes": ["The gradients are for atoms at rest. Vzz is the tensor's principal value of largest size, in 10²¹ V/m², and η its asymmetry. None is given as a value, since a gradient at Pt didn't settle.", "The gradient at Pt didn't settle, since its Vzz of about +0.09 changes by 0.31 on a coarser mesh of k-points.", "Vzz at other sites: Sr −2.33, Pd +2.67, Si +1.62.", "At another element's site that isn't called unsure, a coarser mesh of k-points may change the gradient by up to a quarter, or by 0.04 × 10²¹ V/m² where it is small."]}, "run_times": {"this_property": ["r²SCAN single point with electric field gradients, 2 runs (5 atoms, 800 eV cutoff): 32 s (2,025 k-points) and 43 s (4,608 k-points) on 4 vCPUs (AMD EPYC)."]}}